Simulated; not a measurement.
{"formula": "Mg2O(SO4)", "space_group": "C2/m", "property": "dielectric response", "method": {"name": "r²SCAN perturbation theory, at 0 K", "program": "dft", "known_error": "In our tests against measurements, in r²SCAN, electronic permittivities of main-group and closed-shell compounds were typically 4% too high (65 crystals)."}, "notes": ["The indices and the reflectance, at normal incidence, hold well below the gap and above the vibrations, and the polarisability is by Clausius and Mossotti's relation. A single permittivity is a mean over directions, and the single index and the reflectance follow from the mean electronic permittivity. The principal indices are listed lowest first, and the birefringence is their spread.", "Tensors have x along a and y in the plane of a and b, and a Born tensor is that of the atom at its site's listed position, with a row for each direction of the field. An element's sites are numbered in the structure's order.", "The listed frequencies are harmonic, at Γ and transverse, with each degenerate set given once. Stability away from Γ wasn't calculated.", "The remaining notes are on the crystal's structure and ground state.", "The gap in r²SCAN is typically 20 to 30% too narrow, by our tests."], "caution": "Some of these results are doubtful; see the notes after them.", "values": {"static_permittivity": null, "electronic_permittivity": 2.38, "ionic_permittivity": null, "refractive_index": 1.54, "principal_refractive_indices": [1.528, 1.55, 1.552], "birefringence": 0.024, "reflectance_below_the_gap": 0.046, "electronic_polarisability_Å3_per_formula_unit": 7.6, "static_permittivity_tensor": null, "electronic_permittivity_tensor": [[2.34, 0, 0.02], [0, 2.41, 0], [0.02, 0, 2.4]], "born_charges_e": [{"site": "Mg1", "mean": 2.1, "tensor": [[2.38, -0.27, 0.1], [-0.24, 2.1, -0.17], [0.05, 0.08, 1.82]]}, {"site": "Mg2", "mean": 2.05, "tensor": [[1.67, 0, 0.17], [0, 2.27, 0], [0.19, 0, 2.22]]}, {"site": "S", "mean": 3.56, "tensor": [[3.28, 0, -0.03], [0, 3.5, 0], [0.03, 0, 3.89]]}, {"site": "O1", "mean": -1.74, "tensor": [[-1.88, 0, -0.04], [0, -1.76, 0], [0.06, 0, -1.59]]}, {"site": "O2", "mean": -1.47, "tensor": [[-0.84, 0, -0.24], [0, -0.94, 0], [-0.37, 0, -2.65]]}, {"site": "O3", "mean": -1.47, "tensor": [[-1.91, 0, 0.64], [0, -1.12, 0], [0.67, 0, -1.37]]}, {"site": "O4", "mean": -1.51, "tensor": [[-1.35, 0.5, -0.3], [0.47, -2.02, 0.38], [-0.31, 0.28, -1.17]]}], "infrared_active_frequencies_cm-1": [32, 129, 139, 179, 183, 216, 221, 255, 305, 321, 365, 447, 460, 475, 532, 605, 626, 641, 670, 684, 1005, 1092, 1098, 1230], "permittivity_that_each_adds": null, "other_optical_frequencies_cm-1": [110, 114, 140, 166, 198, 230, 290, 351, 417, 441, 442, 467, 547, 617, 633, 642, 660, 1012, 1075, 1086, 1226], "highest_polar_longitudinal_frequency_cm-1": 1313}, "structure": {"cell": {"a": 9.616, "b": 6.316, "c": 7.85, "beta": 122.18}, "sites": [["Mg", "4e", 0.25, 0.25, 0], ["Mg", "4i", 0.0714, 0, 0.2095], ["S", "4i", 0.3839, 0, 0.7054], ["O", "4i", 0.1578, 0, 0.0384], ["O", "4i", 0.2666, 0, 0.4891], ["O", "4i", 0.2977, 0, 0.8158], ["O", "8j", -0.0089, 0.3095, 0.7639]], "relaxed_in": "r²SCAN", "starting_structure": "a calculated one from the Open Quantum Materials Database"}, "ground_state": {"method": "r²SCAN", "program": "dft", "energy_above_hull_meV_per_atom": 50, "magnetic_order": "none"}, "notes_on_the_results": {"notes": ["The static permittivity is too unsure to count as a result. It rests on a polar vibration so soft, at 32 cm⁻¹, that a small error in the forces would change it by more than a fifth. As calculated, the static permittivity would be 33.9 along b, and from 5.67 to 8.01 in the plane of a and c, with a mean of 15.9. The polar vibrations' mean frequency, weighted by what each adds and taken over inverse squares, is only roughly 37 cm⁻¹.", "The lowest optical vibration's kinetic energy is 86% Mg and 12% O, and the highest one's 62% O and 38% S.", "The structure's symmetry forbids piezoelectricity."]}, "run_times": {"this_property": ["r²SCAN DFPT Γ-point phonons, permittivity and Born charges with their ground state (16 atoms, 48 k-points, further k-points of its own for the field's response): 24 s on 16 vCPUs (AMD EPYC)."]}}